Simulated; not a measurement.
{"formula": "Ce5PuN6", "space_group": "C2/m", "property": "band gap", "method": {"name": "HSE06, without phonons or spin–orbit coupling", "program": "dft", "known_error": "In our tests HSE06 left no gap in two magnets that are measured to have one of about 1 eV or more."}, "notes": ["The calculation keeps the crystal's symmetry, so it could miss a gap that needs orbitals or charges to order, or atoms to pair.", "The remaining notes are on the crystal's structure and ground state.", "r²SCAN leaves the 4f electron of trivalent Ce at the Fermi level, which can make an insulator a metal. A partly filled 4f shell has several states in r²SCAN, and a calculation can end in one that is up to 0.1 eV per atom above the lowest.", "A partly filled 5f shell has several states in r²SCAN, and a calculation can end in one that is up to 0.1 eV per atom above the lowest, with another gap and another ranking of the magnetic orders. In our tests, r²SCAN's volumes for metals with moments on plutonium ran from 6% too small to 10% too large.", "The ground state's moments on plutonium are the spins alone, without the orbital moments that spin–orbit coupling brings. The real moments on plutonium, and their order, may be quite different, and in many such metals they vanish.", "DFT can miss strong correlation in the 5f bands of plutonium, so the real states at the Fermi level may be quite different.", "r²SCAN can give a metal moments that are too large, or that the real one lacks, and can choose the wrong order."], "caution": "The crystal's structure or ground state is in some doubt; see the notes after the results.", "structure": {"cell": {"a": 6.189, "b": 10.72, "c": 6.202, "beta": 109.42}, "sites": [["Ce", "2a", 0, 0, 0], ["Ce", "4g", 0, 0.3334, 0], ["Ce", "4h", 0, 0.1667, 0.5], ["Pu", "2d", 0, 0.5, 0.5], ["N", "4i", 0.2555, 0, 0.7499], ["N", "8j", 0.2466, 0.3361, 0.7482]], "relaxed_in": "r²SCAN", "starting_structure": "a calculated one from the Alexandria database"}, "values": {"band_gap_eV": 0.0}, "ground_state": {"method": "r²SCAN", "program": "dft", "energy_above_hull_meV_per_atom": 11, "band_gap_eV": 0.0, "band_gap_with_spin_orbit_eV": 0.0, "magnetic_order": "antiferromagnetic", "kind_of_order_is_decided_in_this_method": false}, "notes_on_the_results": {"notes": ["The remaining notes are on the crystal's structure and ground state.", "The magnetic order is undecided, since the lowest states are too close to rank with confidence.", "In its magnetic order, a distortion shifts atoms by up to 0.01 Å, which is averaged out in the structure that is given."]}, "run_times": {"this_property": ["HSE06 single point with band energies, unfinished (24 atoms, 45 k-points, bands at 11 k-points, spin-polarised): 5.0 h on 16 vCPUs (Intel Xeon).", "PBEsol+U single point, 3 runs (24 atoms, 9 k-points, spin-polarised): 73 s to 6.4 min each on 4 vCPUs (Intel Xeon), summing to 8.9 min.", "PBEsol+U search for the lowest filling of the orbitals (24 atoms, 9 k-points, spin-polarised, light settings): 23 min on 4 vCPUs (Intel Xeon).", "HSE06 single point with band energies, 3 runs (24 atoms, 45 k-points, bands at 11 k-points, spin-polarised): 40 min to 3.0 h each on 32 vCPUs (Intel Xeon), summing to 4.4 h.", "HSE06 single point with band energies, with its SCF unconverged (24 atoms, 45 k-points, bands at 11 k-points, spin-polarised): 4.8 min on 32 vCPUs (Intel Xeon).", "Together these used 227 vCPU-hours."]}}